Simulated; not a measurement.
{"formula": "MnFeO(BO3)", "space_group": "Pnma", "property": "electronic permittivity and Born charges", "method": {"name": "HSE06 perturbation theory, with the ions held, on the structure from r²SCAN+U (U = 1.7 eV on Mn and 2.5 eV on Fe), in its magnetic order", "program": "dft", "known_error": "In our tests of HSE06 on 15 magnetic insulators, beside four in which it gave no value or didn't finish, the electronic permittivity was typically 6% from the measured one, and no crystal's mean error was much over 10%, except in two compounds of Eu, whose values were 20 and 51% too high."}, "notes": ["The indices and the reflectance, at normal incidence, hold well below the gap and above the vibrations, and the polarisability is by Clausius and Mossotti's relation. A single permittivity is a mean over directions, and the single index and the reflectance follow from the mean electronic permittivity. The principal indices are listed lowest first, and the birefringence is their spread.", "Tensors have x along a and y in the plane of a and b, and a Born tensor is that of the atom at its site's listed position, with a row for each direction of the field. An element's sites are numbered in the structure's order.", "The structure's stability wasn't tested in HSE06.", "The remaining notes are on the crystal's structure and ground state.", "In our tests on oxides, the gap in r²SCAN with a U missed measured ones by 0.5 eV on average, and was about as often too wide as too narrow.", "r²SCAN+U can choose the wrong magnetic order, or give one to a crystal that really has none."], "caution": "Some of these results are doubtful; see the notes after them.", "structure": {"cell": {"a": 9.55, "b": 3.158, "c": 9.454}, "sites": [["Mn", "4c", 0.0977, 0.25, 0.1823], ["Fe", "4c", 0.116, 0.25, 0.564], ["B", "4c", 0.1733, 0.25, 0.8678], ["O", "4c", 0.0047, 0.25, 0.3842], ["O", "4c", 0.0325, 0.25, 0.8729], ["O", "4c", 0.2432, 0.25, 0.7387], ["O", "4c", 0.2495, 0.25, 0.994]], "relaxed_in": "r²SCAN+U (U = 1.7 eV on Mn and 2.5 eV on Fe)", "starting_structure": "a calculated one from the Materials Project"}, "values": {"electronic_permittivity": 4.43, "refractive_index": 2.1, "principal_refractive_indices": [2.075, 2.112, 2.126], "birefringence": 0.051, "reflectance_below_the_gap": 0.127, "electronic_polarisability_Å3_per_formula_unit": 9.07, "electronic_permittivity_tensor": [[4.52, 0, 0], [0, 4.31, 0], [0, 0, 4.46]], "born_charges_e": [{"site": "Mn", "mean": 2.47, "tensor": [[2.66, 0, -0.1], [0, 2.5, 0], [-0.28, 0, 2.26]]}, {"site": "Fe", "mean": 3.5, "tensor": [[3.3, 0, 0.62], [0, 4.31, 0], [0.61, 0, 2.89]]}, {"site": "B", "mean": 2.27, "tensor": [[2.97, 0, 0.55], [0, 0.57, 0], [0.4, 0, 3.25]]}, {"site": "O1", "mean": -2.07, "tensor": [[-1.88, 0, -0.35], [0, -2.72, 0], [-0.24, 0, -1.62]]}, {"site": "O2", "mean": -1.95, "tensor": [[-2.76, 0, -0.19], [0, -1.47, 0], [-0.39, 0, -1.62]]}, {"site": "O3", "mean": -2.04, "tensor": [[-2.06, 0, -0.1], [0, -1.38, 0], [-0.15, 0, -2.69]]}, {"site": "O4", "mean": -2.18, "tensor": [[-2.24, 0, -0.8], [0, -1.81, 0], [-0.58, 0, -2.48]]}]}, "ground_state": {"method": "r²SCAN+U", "program": "dft", "energy_above_hull_meV_per_atom": 10, "magnetic_order": "ferrimagnetic"}, "notes_on_the_results": {"notes": ["Where the gap without exact exchange is narrow or closed, as it is here, HSE06's electronic permittivity can be far off."]}, "run_times": {"this_property": ["HSE06 single point (28 atoms, 32 k-points, spin-polarised): 2.5 min on 16 vCPUs (Intel Xeon).", "HSE06 DFPT permittivity and Born charges with their ground state (28 atoms, 32 k-points, further k-points of its own for the field's response, spin-polarised): 21 min on 32 vCPUs (Intel Xeon).", "Together these used 12 vCPU-hours."]}}